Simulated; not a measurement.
{"material": "amorphous SiO₂/largely crystalline HfO₂ with an oxide layer of 75% Al and 25% Nb", "family": "dipole layers between amorphous silica and largely crystalline hafnia", "design": {"dopant": "Nb", "codopant": "Al", "share": 75}, "added_cations_1e14_per_cm2": {"Al": 5.44, "Nb": 1.81}, "method": "Learned potentials made this structure. NEP89 quenched the two films, and PET-MAD relaxed them, and then, with every mass set to 25 u, melted the middle of the stack at 5000 K, held it at 3200 K for 4.5 ps, cooled it to 1400 K in 9 ps and then to 100 K, and relaxed it. r²SCAN at 500 eV (PAW, Γ point, dipole correction) then relaxed it for up to 12 steps, towards 0.12 eV/Å. Atoms tagged 0 stayed where the potentials put them, and those tagged 2 moved as one body. The undoped stacks' and crystalline oxides' values were calculated beforehand in the DFT code, with the same PAW files. A threshold shift is the vacuum step of a blank, which is the same stack with a layer of HfO₂, less this stack's.", "check_against_measurements": "This method missed its check: for six elements, differences between mean shifts were 0.32 V off, where 0.25 was allowed and predicting no change gives 0.44. That supports a large change's direction, and not its size. The other quantities are unchecked. Measured with Al alone, in other stacks: +40 mV for each 10¹⁴/cm² (Suarez-Segovia et al., IEEE Electron Device Letters), and +0.12 V for 0.56 nm of its oxide (Zheng et al., IEEE Transactions on Electron Devices, 2022). No measured shift was compared for Nb.", "limits": "There is no silicon channel, gate metal or fixed charge, and the layer was put at the interface by hand. The potentials have no explicit long-range electrostatics. PET-MAD's energies favour large dipoles more than r²SCAN's do, so it probably exaggerates differences between layers. The slab's free faces can set its gap. The melt's height is fixed by an assumed volume for each oxide, which the added thickness mostly repeats.", "note": "This is one small glass. Its step scatters from glass to glass by 0.6 to 1.2 V, depending on the layer, so only the mean of many is a prediction. A state's shares are as the DFT code divides it among the atoms, and another division would give other shares.", "zero_of_the_shifts": "The blank only adds HfO₂ to HfO₂, which should shift nothing, yet its vacuum step lies 0.26 ± 0.05 V from that of the stack with no layer, for an unknown cause. So the zero of these shifts is unsure by about that much, and those from the blank were mostly more negative than the measured ones.", "threshold_shift_of_all_cells_V": {"mean": 0.291, "standard_error": 0.074, "cells": 128, "mean_from_the_stack_with_no_layer": 0.556}, "r2SCAN": {"vacuum_step_hafnia_less_silica_eV": -1.301, "slab_gap_eV": 3.322, "highest_filled_state_shares": {"Si": 0.0, "O": 0.96, "Hf": 0.03, "Al": 0.0, "Nb": 0.0}, "lowest_empty_state_shares": {"Si": 0.0, "O": 0.32, "Hf": 0.07, "Al": 0.0, "Nb": 0.61}, "threshold_shift_V": 0.68, "largest_force_left_eV_per_angstrom": 0.102, "dopants": {"Al": {"effective_coordination_number": 4.19, "oxygen_bond_angstrom": 1.814, "share_of_its_oxygens_on_Si": 0.45, "share_of_its_oxygens_on_Hf": 0.55}, "Nb": {"effective_coordination_number": 4.88, "oxygen_bond_angstrom": 1.93, "share_of_its_oxygens_on_Si": 0.27, "share_of_its_oxygens_on_Hf": 0.64}}, "Si_O_Si_bridges": 41, "oxygens_on_one_Si": 14, "O_O_bonds": 0}, "structure_from_the_learned_potentials": {"cell_angstrom": [10.5, 10.5, 29.0], "elements": "Si O O Si Si O O O O Si O O O Si O Si O Si O O O O Si O Si Si Si Si O O Si O O O Si Si Si Si O O O O Si O O O Si O O O O O O O O Si O O O O O O O O O Si O Si O Si O Si O O O Hf O O Hf O Hf Hf Hf O O Hf Hf O Hf O O O Hf O Hf O O O O O Hf Hf O O Hf O Hf O O O O O O Hf Hf O O Hf O O O O O Hf O Hf O O O Hf O Hf O O O Hf Hf O O Hf O O O O Al Al O O O O O Al O Nb O Al O O O O Nb O Al O Al O", "tags": "0111101011101010110111000111001100110100100001010011111111011110001000012122112121212112222112111121222122111121111221221211222222122112121121211111111111111111111111", "positions_angstrom": [[6.169, 8.598, 8.546], [1.042, 0.104, 11.299], [9.881, 3.202, 9.74], [10.133, 10.031, 10.791], [8.408, 1.409, 15.478], [3.147, 6.063, 6.787], [3.726, 6.003, 10.515], [7.966, 6.501, 6.043], [5.538, 7.926, 9.929], [8.745, 7.945, 12.34], [9.622, 2.286, 14.908], [3.481, 0.656, 8.206], [9.844, 3.609, 17.078], [1.668, 5.991, 7.477], [7.288, 8.181, 12.909], [1.436, 3.488, 6.178], [5.803, 7.569, 15.111], [1.528, 1.326, 12.244], [7.749, 8.847, 8.737], [10.45, 4.881, 14.761], [5.034, 1.254, 10.213], [1.868, 7.398, 11.601], [9.06, 3.06, 6.523], [9.16, 4.525, 7.168], [2.323, 1.757, 8.394], [10.484, 3.855, 11.116], [5.579, 4.34, 12.386], [2.116, 6.207, 10.486], [2.502, 4.258, 5.164], [5.231, 5.897, 5.387], [8.936, 7.933, 9.403], [9.342, 4.476, 12.039], [0.892, 1.212, 8.916], [1.892, 6.64, 8.957], [5.023, 6.836, 11.014], [1.508, 10.081, 14.561], [6.396, 6.218, 6.531], [2.768, 7.805, 12.887], [6.425, 4.864, 7.468], [9.197, 1.808, 7.557], [9.612, 6.999, 13.416], [5.918, 7.503, 7.386], [6.14, 3.351, 6.891], [2.119, 2.193, 6.842], [5.834, 2.175, 7.96], [2.938, 2.744, 9.548], [3.899, 4.96, 5.814], [2.898, 6.798, 14.127], [10.445, 3.09, 5.583], [4.702, 3.563, 6.142], [2.433, 9.249, 13.486], [3.103, 1.519, 11.955], [1.153, 4.968, 10.81], [0.727, 2.668, 11.924], [6.062, 5.681, 11.527], [3.912, 2.283, 10.798], [4.542, 3.608, 11.412], [9.196, 0.69, 10.099], [7.493, 2.953, 6.008], [7.735, 5.179, 14.578], [8.609, 7.272, 10.853], [10.238, 8.88, 9.641], [1.306, 0.979, 13.793], [9.209, 6.753, 8.374], [0.376, 6.528, 6.556], [5.028, 0.92, 8.625], [9.455, 9.389, 12.105], [9.854, 1.72, 9.039], [5.696, 10.062, 8.125], [9.309, 6.097, 6.926], [1.32, 4.409, 7.537], [0.024, 3.495, 15.614], [7.346, 10.153, 22.018], [8.749, 0.63, 16.884], [2.092, 2.417, 23.783], [5.596, 3.789, 22.308], [1.551, 2.732, 18.209], [1.574, 3.065, 15.654], [3.848, 6.372, 23.411], [2.028, 8.057, 19.739], [2.095, 3.787, 22.31], [2.843, 1.974, 16.652], [9.095, 9.039, 22.311], [2.236, 10.489, 16.004], [5.598, 5.227, 23.834], [7.337, 2.341, 19.763], [0.073, 7.297, 19.732], [7.344, 7.627, 21.826], [0.348, 6.374, 23.411], [0.343, 7.626, 21.826], [9.095, 7.668, 23.784], [5.668, 8.921, 20.228], [2.048, 9.178, 17.786], [5.597, 10.477, 23.834], [10.287, 7.504, 15.627], [1.594, 7.788, 16.496], [0.552, 5.488, 18.875], [9.162, 3.473, 20.092], [2.092, 7.667, 23.786], [9.212, 6.186, 16.781], [2.095, 9.038, 22.312], [7.347, 6.374, 23.41], [3.84, 7.626, 21.827], [7.249, 3.642, 18.295], [0.346, 1.124, 23.408], [0.345, 10.152, 22.02], [0.555, 1.806, 19.731], [5.389, 6.408, 19.813], [3.496, 0.505, 18.183], [0.133, 9.331, 14.877], [0.342, 2.376, 21.824], [3.358, 5.626, 18.707], [10.216, 8.371, 17.956], [8.987, 4.827, 18.387], [7.146, 7.496, 19.731], [9.095, 10.477, 23.834], [3.839, 2.376, 21.825], [5.375, 4.782, 18.406], [0.347, 4.903, 22.021], [2.096, 10.476, 23.835], [2.159, 0.952, 20.372], [5.593, 2.419, 23.779], [2.237, 3.59, 20.287], [5.321, 9.901, 18.456], [2.098, 5.226, 23.836], [3.846, 1.125, 23.409], [9.093, 2.419, 23.78], [3.846, 4.902, 22.021], [5.593, 7.668, 23.782], [9.096, 3.79, 22.308], [8.923, 0.947, 19.594], [7.346, 1.125, 23.407], [3.845, 10.152, 22.021], [5.741, 0.072, 16.582], [4.039, 3.154, 17.972], [5.595, 9.04, 22.31], [3.756, 2.034, 19.74], [7.341, 2.378, 21.824], [5.515, 3.555, 20.167], [7.271, 6.479, 16.107], [9.097, 5.227, 23.834], [9.114, 8.823, 20.172], [7.346, 4.904, 22.018], [5.789, 4.894, 16.317], [4.644, 6.702, 14.142], [3.747, 7.192, 19.637], [5.425, 9.961, 13.959], [7.321, 9.053, 18.279], [8.239, 8.201, 15.534], [7.066, 2.41, 15.587], [3.965, 8.404, 18.225], [2.006, 4.477, 18.788], [0.552, 0.106, 18.479], [5.676, 0.923, 14.98], [5.028, 5.036, 13.792], [6.961, 8.953, 14.418], [8.832, 6.272, 19.906], [7.063, 6.171, 18.099], [4.43, 7.611, 12.408], [6.46, 3.234, 13.168], [9.126, 9.973, 18.357], [7.693, 0.261, 14.548], [9.226, 5.239, 13.567], [5.694, 1.08, 19.538], [6.386, 3.995, 14.838], [4.245, 2.116, 15.199]]}, "structure_after_r2SCAN": {"cell_angstrom": [10.5, 10.5, 29.0], "elements": "Si O O Si Si O O O O Si O O O Si O Si O Si O O O O Si O Si Si Si Si O O Si O O O Si Si Si Si O O O O Si O O O Si O O O O O O O O Si O O O O O O O O O Si O Si O Si O Si O O O Hf O O Hf O Hf Hf Hf O O Hf Hf O Hf O O O Hf O Hf O O O O O Hf Hf O O Hf O Hf O O O O O O Hf Hf O O Hf O O O O O Hf O Hf O O O Hf O Hf O O O Hf Hf O O Hf O O O O Al Al O O O O O Al O Nb O Al O O O O Nb O Al O Al O", "tags": "0111101011101010110111000111001100110100100001010011111111011110001000012122112121212112222112111121222122111121111221221211222222122112121121211111111111111111111111", "positions_angstrom": [[6.169, 8.598, 8.546], [1.092, 0.124, 11.258], [9.858, 3.214, 9.714], [10.178, 10.04, 10.763], [8.29, 1.458, 15.395], [3.147, 6.063, 6.787], [3.704, 6.028, 10.534], [7.966, 6.501, 6.043], [5.507, 7.965, 9.928], [8.741, 7.998, 12.31], [9.513, 2.326, 14.834], [3.481, 0.656, 8.206], [9.748, 3.637, 17.038], [1.668, 5.991, 7.477], [7.267, 8.267, 12.816], [1.436, 3.488, 6.178], [5.711, 7.611, 15.008], [1.521, 1.368, 12.206], [7.749, 8.847, 8.737], [10.37, 4.889, 14.718], [5.02, 1.25, 10.213], [1.807, 7.41, 11.581], [9.06, 3.06, 6.523], [9.16, 4.525, 7.168], [2.323, 1.757, 8.394], [10.451, 3.877, 11.088], [5.575, 4.386, 12.316], [2.092, 6.213, 10.485], [2.502, 4.258, 5.164], [5.231, 5.897, 5.387], [8.951, 7.949, 9.386], [9.315, 4.529, 11.998], [0.892, 1.212, 8.916], [1.892, 6.64, 8.957], [4.989, 6.888, 11.018], [1.423, 10.124, 14.524], [6.396, 6.218, 6.531], [2.694, 7.814, 12.872], [6.425, 4.864, 7.468], [9.197, 1.808, 7.557], [9.561, 7.049, 13.417], [5.918, 7.503, 7.386], [6.14, 3.351, 6.891], [2.119, 2.193, 6.842], [5.834, 2.175, 7.96], [2.934, 2.761, 9.526], [3.899, 4.96, 5.814], [2.806, 6.783, 14.095], [10.445, 3.09, 5.583], [4.702, 3.563, 6.142], [2.34, 9.246, 13.487], [3.097, 1.618, 11.958], [1.145, 4.962, 10.793], [0.673, 2.676, 11.89], [6.058, 5.754, 11.51], [3.917, 2.315, 10.766], [4.596, 3.648, 11.297], [9.212, 0.69, 10.104], [7.493, 2.953, 6.008], [7.661, 5.236, 14.513], [8.64, 7.297, 10.839], [10.258, 8.895, 9.604], [1.275, 1.019, 13.747], [9.209, 6.753, 8.374], [0.376, 6.528, 6.556], [5.028, 0.92, 8.625], [9.517, 9.403, 12.088], [9.854, 1.72, 9.039], [5.696, 10.062, 8.125], [9.309, 6.097, 6.926], [1.32, 4.409, 7.537], [-0.08, 3.511, 15.567], [7.212, 10.261, 21.931], [8.623, 0.698, 16.804], [1.959, 2.526, 23.697], [5.463, 3.897, 22.221], [1.504, 2.807, 18.146], [1.463, 3.062, 15.594], [3.714, 6.481, 23.324], [1.9, 8.129, 19.662], [1.962, 3.896, 22.224], [2.788, 2.043, 16.566], [8.962, 9.147, 22.224], [2.156, 10.541, 15.958], [5.465, 5.336, 23.748], [7.198, 2.44, 19.682], [-0.06, 7.392, 19.654], [7.211, 7.735, 21.74], [0.214, 6.482, 23.324], [0.209, 7.734, 21.74], [8.962, 7.777, 23.697], [5.541, 9.026, 20.138], [1.921, 9.272, 17.713], [5.464, 10.586, 23.747], [10.174, 7.604, 15.59], [1.49, 7.863, 16.43], [0.425, 5.579, 18.796], [9.048, 3.558, 20.005], [1.959, 7.776, 23.699], [9.109, 6.244, 16.705], [1.961, 9.146, 22.225], [7.214, 6.482, 23.323], [3.707, 7.734, 21.741], [7.132, 3.738, 18.213], [0.212, 1.233, 23.322], [0.212, 10.26, 21.934], [0.422, 1.921, 19.641], [5.254, 6.513, 19.719], [3.364, 0.599, 18.131], [0.02, 9.437, 14.858], [0.208, 2.484, 21.738], [3.232, 5.717, 18.6], [10.099, 8.464, 17.868], [8.875, 4.905, 18.311], [7.009, 7.595, 19.641], [8.962, 10.585, 23.747], [3.706, 2.484, 21.738], [5.255, 4.876, 18.317], [0.214, 5.011, 21.934], [1.963, 10.585, 23.748], [2.016, 1.082, 20.309], [5.46, 2.527, 23.693], [2.107, 3.728, 20.203], [5.187, 10.012, 18.376], [1.965, 5.334, 23.749], [3.713, 1.233, 23.322], [8.96, 2.527, 23.693], [3.713, 5.01, 21.934], [5.46, 7.777, 23.696], [8.963, 3.898, 22.222], [8.76, 1.041, 19.504], [7.213, 1.234, 23.32], [3.712, 10.26, 21.934], [5.583, 0.123, 16.479], [3.975, 3.237, 17.867], [5.462, 9.148, 22.223], [3.611, 2.152, 19.652], [7.208, 2.486, 21.737], [5.394, 3.672, 20.083], [7.176, 6.545, 16.027], [8.964, 5.336, 23.747], [8.996, 8.925, 20.086], [7.213, 5.013, 21.932], [5.681, 4.972, 16.218], [4.54, 6.677, 14.129], [3.617, 7.283, 19.529], [5.331, 10.002, 13.867], [7.198, 9.151, 18.199], [8.118, 8.279, 15.472], [6.956, 2.458, 15.527], [3.833, 8.505, 18.143], [1.88, 4.58, 18.688], [0.417, 0.201, 18.42], [5.577, 0.977, 14.87], [4.947, 5.037, 13.709], [6.856, 9.001, 14.322], [8.703, 6.37, 19.812], [6.934, 6.274, 18.011], [4.361, 7.64, 12.406], [6.464, 3.296, 13.102], [8.995, 10.065, 18.288], [7.58, 0.314, 14.466], [9.168, 5.282, 13.53], [5.567, 1.191, 19.444], [6.312, 4.038, 14.775], [4.166, 2.193, 15.091]]}, "run_times": ["melt and quench of 2 cells with the learned potential PET-MAD, 64 runs (166 atoms): 2,433 to 7,485 s each on 4 vCPUs (AMD EPYC, Intel Xeon).", "r²SCAN relaxation, 128 runs (166 atoms): 93 to 1,123 s each on 16 vCPUs (AMD EPYC, Intel Xeon).", "HSE06 single point, 4 runs (166 atoms): 483 to 681 s each on 16 vCPUs (AMD EPYC)."]}